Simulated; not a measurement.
{"formula": "In2Ge2O7", "space_group": "Fd-3m", "property": "point defect", "of": {"defect": "interstitial Ge"}, "method": {"name": "DD-RSH-CAM supercell at one k-point, with the atoms held where r²SCAN left them after a search in PBEsol, and corrected for its size", "program": "VASP 6.6.1, with our DFT code for the band gap and the permittivities, and pydefect 0.10.1 for the correction", "known_error": "This sort of defect wasn't checked systematically, but donors' levels deeper than 0.1 eV were 0.4 eV from measured ones on average, and anion vacancies' 0.2 eV."}, "notes": ["VASP then ran DD-RSH-CAM on four of the defect's structures and on the perfect cell, with the atoms held. Those are the states that were stable in r²SCAN or might become so, and the hybrid hasn't tested any other charge. The valence-band top is the perfect cell's highest level, moved by r²SCAN's step from its k-point to the true top, and the gap of 4.1 eV is DD-RSH-CAM's by our DFT code. DD-RSH-CAM's share of exact exchange falls from 100% at short range to 23% at long range, which is the inverse of the crystal's electronic permittivity, and is half way between at 0.3 Å.", "Only its likeliest places were calculated, so a lower one may have been missed. Only the nearest neighbours are listed, so longer bonds may be left out.", "In our tests on nine oxides of Zn, Cd or main-group metals, DD-RSH-CAM's gap was always wider than the measured one, by 0.7 eV on average. So this gap may be too wide, and levels may lie nearer one edge or both than is given.", "The remaining notes are on the crystal's structure and ground state.", "The gap of an oxide of Zn, Cd, In or tetravalent Sn in r²SCAN is often half the real one."], "caution": "Some of these results are doubtful; see the notes after them.", "structure": {"origin_choice": 2, "cell": {"a": 9.738}, "sites": [["In", "16c", 0, 0, 0], ["Ge", "16d", 0.5, 0.5, 0.5], ["O", "8a", 0.125, 0.125, 0.125], ["O", "48f", 0.4214, 0.125, 0.125]], "relaxed_in": "r²SCAN", "starting_structure": "a calculated one from the Materials Project"}, "values": {"host_band_gap_eV": 4.15, "stable_charges": null, "transition_levels": [{"charges": "+4/+2", "above_valence_band_eV": null, "below_conduction_band_eV": null}, {"charges": "+2/+1", "above_valence_band_eV": null, "below_conduction_band_eV": null}, {"charges": "+1/0", "above_valence_band_eV": null, "below_conduction_band_eV": null}]}, "ground_state": {"method": "r²SCAN", "program": "our DFT code", "energy_above_hull_meV_per_atom": 0, "magnetic_order": "none"}, "notes_on_the_results": {"notes": ["Charges from +4 to 0 were calculated, in a supercell of 88 atoms whose images lie 9.7 Å apart. There, at one mean-value k-point, away from Γ, VASP relaxed 19 defect structures with PBEsol, and then, with r²SCAN, the best at each charge that the defect held. A relaxation stops, often at its first step in the second functional, once it is predicted to gain under 4 meV more in the first or 8 meV in the second, and that gain is counted. One that runs out of steps may have up to 50 meV left. The size correction (after Kumagai and Oba) uses a static permittivity of 19.8.", "As the Fermi level rises through the gap, the defect's charge seems to go from +4 to +2, then +1, then 0. (+4/+2) isn't settled: at a charge of +3, the search for a trapped electron found only one that has at most a quarter of its orbital on any one atom, and whose depth this method can't give. Such a carrier can still be a small polaron that one atom shares with its neighbours. By r²SCAN or r²SCAN+rVV10, with the self-interaction taken out, most that we examined had over two thirds of their orbital on seven atoms. Whatever that state's energy, the charges +4 and +2 cross 3.06 eV above the valence-band top and 1.09 eV below the conduction-band bottom. The charge of +2 may not be stable at all, since the state at a charge of +3 may lie lower. (+2/+1) is shallow: no deeper state of its electron was found, and a hydrogen-like model with a calculated band mass of 0.23 free-electron masses binds it by roughly 0.032 eV. (+1/0) is shallow: no deeper state of its electron was found, and a hydrogen-like model with a calculated band mass of 0.23 free-electron masses binds it by under 0.01 eV. No negative state was found to be stable in the gap.", "Counting from the valence-band top, the study from r²SCAN's energies, in HSE06's gap of 3.1 eV, has (+4/+2) unsettled at 2.21 eV; (+2/+1) shallow, about 0.032 eV from the conduction-band bottom by a hydrogen-like model; (+1/0) shallow, under 0.01 eV from the conduction-band bottom by a hydrogen-like model.", "At a charge of +2, it has 4 O at 1.88 to 2.00 Å. At a charge of +4, it has 6 O at 1.86 to 1.99 Å.", "In DD-RSH-CAM some of the charge is in a band at a charge of +1, so that state is left out.", "At a charge of +2, DD-RSH-CAM leaves a force of 1.5 eV/Å, net of any in the perfect cell, on an atom, so that state might gain up to some tenths of an eV by relaxing.", "No run was made at a negative charge, since the search stops where PBEsol shows no level of the defect's own for more electrons, so such a state isn't ruled out.", "These further numbers aren't settled. A state at a charge of +1 isn't counted, since some of the charge is in a band. If it is counted, then by DD-RSH-CAM's own states, at +4, +2, +1 and 0, (+2/+1) lies 0.80 eV inside the conduction band. The energy of an electron in a wide orbital depends on the cell. At its one k-point, the perfect crystal's lowest empty level lies 1.02 eV above the conduction-band bottom, and the electron gains up to 0.43 eV by exchange with itself."]}, "run_times": {"this_property": ["Our DFT code, r²SCAN DFPT permittivity and Born charges with their ground state (22 atoms, 4×4×4 k-mesh, further k-points of its own for the field's response): 1.9 min on 4 vCPUs (Intel Xeon Platinum 8259CL).", "Our DFT code, RPA@r²SCAN dielectric matrix at one q-point with its ground state (22 atoms, 4 k-points, 963 empty bands, 150 eV screening cutoff): 11 s on 16 vCPUs (AMD EPYC).", "Our DFT code, DD-RSH-CAM single point (22 atoms, 4×4×4 k-mesh): 31 s on 16 vCPUs (AMD EPYC).", "Our DFT code, DD-RSH-CAM's screened stand-in single point with band energies (22 atoms, 4×4×4 k-mesh, bands at 1 k-point): 56 s on 16 vCPUs (Intel Xeon).", "Our DFT code, r²SCAN single point (22 atoms, 4×4×4 k-mesh): 5 s on 4 vCPUs (AMD EPYC 9R45).", "Our DFT code, HSE06 single point with band energies (22 atoms, 4×4×4 k-mesh, bands at 1 k-point): 37 s on 16 vCPUs (AMD EPYC).", "Our DFT code, r²SCAN single point with band energies (22 atoms, 5×5×5 k-mesh, bands at 4 k-points): 7 s on 4 vCPUs (AMD EPYC 9R45).", "Our DFT code, r²SCAN DFPT Γ-point phonons, permittivity and Born charges with their ground state (22 atoms, 4×4×4 k-mesh, further k-points of its own for the field's response): 2.2 min on 4 vCPUs (Intel Xeon).", "pydefect, finite-size charge corrections, 25 runs: 2 to 6 s each on 4 vCPUs (AMD EPYC), summing to 69 s.", "Its runs, timed or not, include those on the perfect crystal, and the semilocal search for the defect's structures."]}}